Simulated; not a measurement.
{"material": "amorphous SiO₂/largely crystalline HfO₂ with an oxide layer of 75% Sc and 25% Ti", "family": "dipole layers between amorphous silica and largely crystalline hafnia", "design": {"dopant": "Ti", "codopant": "Sc", "share": 75}, "added_cations_1e14_per_cm2": {"Sc": 5.44, "Ti": 1.81}, "method": "Learned potentials made this structure. NEP89 quenched the two films, and PET-MAD relaxed them, and then, with every mass set to 25 u, melted the middle of the stack at 5000 K, held it at 3200 K for 4.5 ps, cooled it to 1400 K in 9 ps and then to 100 K, and relaxed it. r²SCAN at 500 eV (PAW, Γ point, dipole correction) then relaxed it for up to 12 steps, towards 0.12 eV/Å. Atoms tagged 0 stayed where the potentials put them, and those tagged 2 moved as one body. The undoped stacks' and crystalline oxides' values were calculated beforehand in the DFT code, with the same PAW files. A threshold shift is the vacuum step of a blank, which is the same stack with a layer of HfO₂, less this stack's.", "check_against_measurements": "This method missed its check: for six elements, differences between mean shifts were 0.32 V off, where 0.25 was allowed and predicting no change gives 0.44. That supports a large change's direction, and not its size. The other quantities are unchecked. Measured with Sc alone, in other stacks: −0.05 V for a whole film of its oxide, with fixed charge taken out (Adachi et al., ECS Transactions 11(4), 157, 2007). Measured with Ti alone, in other stacks: about +0.25 V for 1 nm of its oxide (Maeng et al., Applied Physics Letters 96, 082905, 2010).", "limits": "There is no silicon channel, gate metal or fixed charge, and the layer was put at the interface by hand. The potentials have no explicit long-range electrostatics. PET-MAD's energies favour large dipoles more than r²SCAN's do, so it probably exaggerates differences between layers. The slab's free faces can set its gap. The melt's height is fixed by an assumed volume for each oxide, which the added thickness mostly repeats.", "note": "This is one small glass. Its step scatters from glass to glass by 0.6 to 1.2 V, depending on the layer, so only the mean of many is a prediction. A state's shares are as the DFT code divides it among the atoms, and another division would give other shares.", "zero_of_the_shifts": "The blank only adds HfO₂ to HfO₂, which should shift nothing, yet its vacuum step lies 0.26 ± 0.05 V from that of the stack with no layer, for an unknown cause. So the zero of these shifts is unsure by about that much, and those from the blank were mostly more negative than the measured ones. This layer's mean shift is negative from the blank and positive from the stack with no layer, so the calculation doesn't show which way it moves a threshold.", "threshold_shift_of_all_cells_V": {"mean": -0.134, "standard_error": 0.06, "cells": 128, "mean_from_the_stack_with_no_layer": 0.131}, "r2SCAN": {"vacuum_step_hafnia_less_silica_eV": -1.669, "slab_gap_eV": 3.614, "highest_filled_state_shares": {"O": 0.95, "Si": 0.02, "Hf": 0.01, "Sc": 0.03, "Ti": 0.0}, "lowest_empty_state_shares": {"O": 0.22, "Si": 0.01, "Hf": 0.02, "Sc": 0.05, "Ti": 0.7}, "threshold_shift_V": 0.524, "largest_force_left_eV_per_angstrom": 0.079, "dopants": {"Sc": {"effective_coordination_number": 4.48, "oxygen_bond_angstrom": 2.039, "share_of_its_oxygens_on_Si": 0.64, "share_of_its_oxygens_on_Hf": 0.32}, "Ti": {"effective_coordination_number": 4.31, "oxygen_bond_angstrom": 1.863, "share_of_its_oxygens_on_Si": 0.7, "share_of_its_oxygens_on_Hf": 0.3}}, "Si_O_Si_bridges": 39, "oxygens_on_one_Si": 18, "O_O_bonds": 0}, "structure_from_the_learned_potentials": {"cell_angstrom": [10.5, 10.5, 29.0], "elements": "O O O O O O O O O Si O O Si Si O Si Si Si O O O O O O O Si O O O O O Si O O O O O O O O O O Si Si Si O Si O O O Si O O O Si Si O O Si Si Si O Si O Si Si O O Si O Si Si O Hf O O Hf Hf Hf O O Hf Hf O O O O Hf O O O O Hf Hf Hf Hf Hf O O O O Hf Hf O O O Hf O Hf O O O Hf Hf O O Hf O O Hf O Hf O O O Hf Hf O O O O O O Hf O O O O O O O O O O O O Sc O Ti O Sc Sc O O Sc O Sc O O Sc O Ti O O O", "tags": "011011101101010001010010001001110010000111001101111111010001000001001111211122121221111211221111112221122222122211212222221212211111221222121111111111111111111111111", "positions_angstrom": [[2.528, 2.356, 7.926], [3.576, 8.766, 13.202], [9.825, 0.302, 11.02], [9.384, 2.866, 5.653], [0.872, 8.412, 13.213], [2.399, 7.552, 11.201], [3.57, 7.388, 15.815], [5.701, 1.542, 8.311], [3.944, 2.034, 10.373], [2.414, 8.404, 9.813], [9.777, 0.232, 5.923], [5.961, 3.417, 16.373], [1.121, 2.605, 8.7], [7.882, 8.072, 11.259], [4.651, 5.591, 5.383], [5.046, 5.304, 8.538], [5.757, 1.38, 6.698], [10.067, 9.666, 9.921], [10.267, 6.33, 7.739], [10.34, 5.433, 12.276], [6.161, 8.542, 8.041], [0.676, 4.146, 8.543], [7.898, 6.528, 11.904], [8.3, 8.687, 6.371], [2.06, 7.514, 8.524], [2.782, 2.344, 6.307], [8.536, 2.586, 15.545], [6.246, 7.569, 5.598], [6.214, 5.723, 7.506], [9.243, 8.321, 10.469], [1.205, 9.479, 9.863], [8.948, 5.26, 11.525], [2.756, 3.814, 5.62], [6.211, 10.37, 6.224], [6.466, 2.191, 10.852], [10.495, 1.789, 7.859], [9.468, 9.701, 8.377], [2.093, 6.323, 6.214], [4.251, 1.66, 6.085], [3.952, 8.978, 9.61], [1.303, 2.247, 10.244], [6.468, 8.364, 10.541], [6.706, 8.83, 6.544], [8.045, 3.649, 6.24], [2.29, 7.87, 12.784], [2.556, 3.754, 11.979], [3.29, 5.213, 6.202], [7.264, 5.509, 15.215], [2.195, 1.18, 12.343], [4.875, 6.599, 9.478], [2.617, 2.299, 11.268], [5.454, 4.001, 9.379], [7.745, 8.916, 12.647], [7.845, 1.405, 12.871], [1.117, 7.121, 7.253], [7.127, 2.724, 12.234], [1.428, 1.684, 5.659], [7.371, 4.934, 5.411], [9.78, 4.975, 8.505], [4.49, 9.644, 14.222], [6.162, 5.963, 5.9], [6.855, 2.518, 6.263], [9.676, 9.382, 6.807], [8.59, 4.231, 7.68], [10.389, 1.69, 6.227], [5.35, 8.152, 9.383], [3.717, 4.89, 7.732], [0.492, 8.458, 6.561], [3.808, 6.27, 14.713], [9.144, 5.326, 9.931], [5.364, 2.409, 9.683], [10.048, 3.087, 15.338], [3.577, 8.947, 23.617], [3.706, 3.868, 17.415], [7.76, 2.294, 18.379], [3.894, 4.796, 15.406], [1.828, 2.546, 23.186], [1.828, 7.795, 23.184], [0.396, 3.937, 18.05], [7.08, 6.506, 23.553], [5.926, 0.524, 17.382], [3.577, 5.131, 22.086], [5.328, 7.794, 23.185], [3.545, 10.121, 15.473], [0.137, 10.426, 19.887], [0.207, 2.999, 13.836], [7.039, 5.151, 19.951], [0.081, 10.382, 22.086], [0.14, 5.143, 19.814], [1.937, 5.246, 17.769], [0.076, 3.697, 23.61], [5.326, 9.262, 21.797], [1.784, 1.24, 19.438], [5.407, 1.005, 19.232], [5.369, 6.825, 19.4], [0.07, 8.979, 18.157], [6.79, 4.098, 18.223], [0.91, 8.783, 16.287], [0.079, 6.507, 23.553], [3.579, 1.257, 23.559], [1.828, 4.011, 21.795], [7.684, 1.051, 16.627], [3.172, 8.819, 17.103], [8.83, 9.265, 21.793], [1.83, 1.284, 21.605], [8.831, 6.536, 21.598], [8.828, 2.544, 23.179], [0.079, 8.949, 23.61], [8.919, 1.092, 19.518], [7.075, 3.695, 23.606], [5.324, 1.282, 21.599], [7.079, 1.255, 23.55], [8.767, 6.575, 19.41], [1.737, 6.431, 19.503], [5.328, 6.533, 21.601], [2.263, 2.997, 18.678], [5.326, 2.545, 23.18], [8.827, 4.014, 21.791], [8.833, 1.286, 21.597], [0.077, 5.13, 22.084], [1.83, 6.532, 21.601], [7.078, 10.379, 22.084], [8.86, 7.519, 14.751], [3.578, 3.698, 23.612], [0.409, 0.416, 14.45], [7.077, 5.131, 22.084], [3.578, 10.38, 22.09], [8.041, 10.318, 15.082], [4.561, 8.339, 18.409], [3.181, 2.444, 16.235], [3.576, 5.743, 19.978], [3.6, 0.362, 19.878], [1.831, 9.259, 21.793], [8.829, 7.797, 23.181], [7.098, 0.221, 20.002], [3.578, 6.506, 23.556], [0.078, 1.256, 23.556], [5.325, 4.012, 21.79], [1.951, 8.127, 18.526], [7.078, 8.947, 23.61], [10.42, 2.429, 19.336], [1.899, 0.144, 17.726], [7.164, 7.679, 19.438], [10.423, 7.706, 19.773], [5.861, 8.789, 14.556], [2.546, 6.377, 13.608], [7.037, 7.235, 13.993], [5.31, 5.472, 17.884], [7.06, 10.386, 13.58], [9.279, 7.506, 17.572], [8.984, 6.116, 16.133], [1.321, 4.617, 13.161], [0.429, 2.394, 16.55], [8.714, 4.943, 17.933], [0.25, 1.139, 12.624], [5.277, 0.407, 13.527], [10.26, 9.019, 14.713], [6.124, 3.383, 13.35], [5.216, 6.172, 13.908], [1.915, 1.021, 15.845], [9.062, 0.024, 17.748], [5.843, 4.386, 14.842], [8.235, 3.87, 11.921], [5.083, 2.939, 18.82], [10.341, 4.658, 15.812]]}, "structure_after_r2SCAN": {"cell_angstrom": [10.5, 10.5, 29.0], "elements": "O O O O O O O O O Si O O Si Si O Si Si Si O O O O O O O Si O O O O O Si O O O O O O O O O O Si Si Si O Si O O O Si O O O Si Si O O Si Si Si O Si O Si Si O O Si O Si Si O Hf O O Hf Hf Hf O O Hf Hf O O O O Hf O O O O Hf Hf Hf Hf Hf O O O O Hf Hf O O O Hf O Hf O O O Hf Hf O O Hf O O Hf O Hf O O O Hf Hf O O O O O O Hf O O O O O O O O O O O O Sc O Ti O Sc Sc O O Sc O Sc O O Sc O Ti O O O", "tags": "011011101101010001010010001001110010000111001101111111010001000001001111211122121221111211221111112221122222122211212222221212211111221222121111111111111111111111111", "positions_angstrom": [[2.528, 2.356, 7.926], [3.626, 8.643, 13.096], [9.767, 0.208, 10.978], [9.384, 2.866, 5.653], [0.904, 8.341, 13.046], [2.456, 7.418, 11.142], [3.766, 7.266, 15.782], [5.701, 1.542, 8.311], [3.979, 2.096, 10.36], [2.434, 8.364, 9.822], [9.777, 0.232, 5.923], [5.998, 3.208, 16.202], [1.121, 2.605, 8.7], [7.913, 7.978, 11.186], [4.651, 5.591, 5.383], [5.046, 5.304, 8.538], [5.757, 1.38, 6.698], [10.07, 9.581, 9.899], [10.267, 6.33, 7.739], [10.326, 5.414, 12.28], [6.161, 8.542, 8.041], [0.676, 4.146, 8.543], [7.876, 6.441, 11.849], [8.3, 8.687, 6.371], [2.06, 7.514, 8.524], [2.782, 2.344, 6.307], [8.631, 2.409, 15.469], [6.246, 7.569, 5.598], [6.214, 5.723, 7.506], [9.267, 8.198, 10.381], [1.212, 9.428, 9.912], [8.96, 5.198, 11.508], [2.756, 3.814, 5.62], [6.211, 10.37, 6.224], [6.541, 2.128, 10.757], [10.495, 1.789, 7.859], [9.468, 9.701, 8.377], [2.093, 6.323, 6.214], [4.251, 1.66, 6.085], [3.958, 8.977, 9.619], [1.325, 2.233, 10.249], [6.485, 8.329, 10.532], [6.706, 8.83, 6.544], [8.045, 3.649, 6.24], [2.327, 7.746, 12.721], [2.536, 3.702, 12.06], [3.29, 5.213, 6.202], [7.383, 5.3, 15.052], [2.337, 1.074, 12.265], [4.87, 6.599, 9.472], [2.66, 2.299, 11.275], [5.494, 4.014, 9.374], [7.872, 8.819, 12.571], [7.871, 1.325, 12.798], [1.117, 7.121, 7.253], [7.173, 2.642, 12.147], [1.428, 1.684, 5.659], [7.371, 4.934, 5.411], [9.78, 4.975, 8.505], [4.571, 9.518, 14.073], [6.162, 5.963, 5.9], [6.855, 2.518, 6.263], [9.676, 9.382, 6.807], [8.59, 4.231, 7.68], [10.389, 1.69, 6.227], [5.35, 8.148, 9.38], [3.717, 4.89, 7.732], [0.492, 8.458, 6.561], [3.868, 6.147, 14.662], [9.143, 5.303, 9.923], [5.391, 2.421, 9.659], [10.124, 2.902, 15.097], [3.861, 8.56, 23.427], [3.912, 3.561, 17.226], [7.944, 1.961, 18.273], [3.96, 4.655, 15.325], [2.112, 2.16, 22.997], [2.113, 7.409, 22.994], [0.612, 3.594, 17.97], [7.364, 6.12, 23.363], [6.115, 0.232, 17.215], [3.861, 4.745, 21.896], [5.612, 7.408, 22.995], [3.681, 9.957, 15.363], [0.388, 10.07, 19.699], [0.173, 2.745, 13.562], [7.349, 4.756, 19.749], [0.366, 9.995, 21.896], [0.414, 4.806, 19.683], [2.107, 4.919, 17.591], [0.36, 3.31, 23.42], [5.611, 8.875, 21.607], [2.034, 0.911, 19.278], [5.693, 0.746, 19.088], [5.661, 6.518, 19.256], [0.289, 8.656, 17.935], [7.03, 3.806, 17.987], [0.885, 8.637, 16.044], [0.363, 6.121, 23.363], [3.864, 0.87, 23.369], [2.113, 3.624, 21.605], [7.886, 0.77, 16.489], [3.559, 8.712, 17.091], [9.114, 8.879, 21.603], [2.114, 0.898, 21.415], [9.116, 6.15, 21.409], [9.112, 2.158, 22.99], [0.363, 8.562, 23.421], [9.159, 0.734, 19.342], [7.359, 3.308, 23.416], [5.609, 0.896, 21.409], [7.363, 0.869, 23.36], [9.059, 6.207, 19.227], [2.009, 6.125, 19.284], [5.612, 6.147, 21.411], [2.499, 2.676, 18.552], [5.61, 2.159, 22.99], [9.112, 3.627, 21.602], [9.118, 0.899, 21.407], [0.362, 4.744, 21.895], [2.115, 6.146, 21.412], [7.362, 9.992, 21.894], [8.901, 7.361, 14.659], [3.862, 3.311, 23.422], [0.49, 0.29, 14.335], [7.361, 4.744, 21.895], [3.862, 9.993, 21.9], [8.178, 10.124, 14.899], [4.882, 8.115, 18.39], [3.29, 2.193, 16.07], [3.846, 5.413, 19.764], [3.881, 0.046, 19.649], [2.115, 8.873, 21.603], [9.114, 7.411, 22.991], [7.362, -0.147, 19.823], [3.862, 6.119, 23.367], [0.363, 0.869, 23.366], [5.61, 3.625, 21.6], [2.199, 7.781, 18.185], [7.363, 8.56, 23.42], [10.67, 2.069, 19.199], [2.105, -0.146, 17.561], [7.471, 7.315, 19.345], [10.73, 7.343, 19.572], [5.943, 8.686, 14.423], [2.571, 6.299, 13.609], [7.098, 7.098, 13.91], [5.642, 5.26, 17.7], [7.119, 10.285, 13.43], [9.486, 7.17, 17.422], [9.162, 5.876, 15.9], [1.228, 4.531, 13.239], [0.555, 2.283, 16.318], [9.046, 4.573, 17.693], [0.395, 0.967, 12.472], [5.33, 0.275, 13.35], [10.234, 8.921, 14.528], [6.116, 3.27, 13.216], [5.269, 6.054, 13.842], [2.003, 0.752, 15.665], [9.277, -0.274, 17.554], [5.9, 4.264, 14.71], [8.274, 3.797, 11.886], [5.34, 2.672, 18.652], [10.505, 4.522, 15.241]]}, "run_times": ["melt and quench of 2 cells with the learned potential PET-MAD, 64 runs (165 atoms): 2,443 to 5,454 s each on 4 vCPUs (AMD EPYC, Intel Xeon).", "r²SCAN relaxation, 128 runs (165 atoms): 82 to 1,142 s each on 16 vCPUs (AMD EPYC, Intel Xeon).", "HSE06 single point, 4 runs (165 atoms): 401 to 666 s each on 16 vCPUs (AMD EPYC)."]}